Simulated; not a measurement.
{"formula": "Rh2FeSn", "space_group": "I4/mmm", "property": "Mössbauer parameters", "of": {"nucleus": "119Sn"}, "method": {"name": "r²SCAN", "program": "dft", "known_error": "In our tests its isomer shifts missed 27 measured ones by 0.12 mm/s on average, and its splittings were typically a quarter off, and too large for tin(II)."}, "notes": ["The parameters are for atoms at rest. Velocities are for the γ ray of 23.87 keV. The splitting has the sign of eQVzz, for the excited level's tabulated quadrupole moment Q of −132 mb (Stone, IAEA, INDC(NDS)-0833, 2021).", "The hyperfine field rests on the calculated magnetic order, leaves out its orbital and dipolar parts, and isn't given as a value. At Sb in Pd₂MnSb it was 15% too large (Phys. Rev. C 13, OSTI 7362589).", "The isomer shift is against CaSnO₃ or SnO₂, from the density at the nucleus by a straight line that is fitted to the measured shifts of 27 sites. How well it ranks similar crystals hasn't been tested.", "Spin–orbit coupling is left out, which can move the gradients at and beside Sn. In our tests it moved some heavy elements' by next to nothing, and Bi's in Bi₂Se₃ by over half.", "The gradients are those of the magnetic state, whose order, uneven filling of the orbitals or slight distortion can give a site a gradient or an asymmetry that the structure's symmetry forbids.", "The remaining notes are on the crystal's structure and ground state.", "r²SCAN can give a metal moments that are too large, or that the real one lacks, and can choose the wrong order."], "caution": "The crystal's structure or ground state is in some doubt; see the notes after the results.", "values": {"sites": {"Sn": {"isomer_shift_mm_per_s": 1.27, "quadrupole_splitting_mm_per_s": 0.23, "Vzz_1e21_V_per_m2": -2.81, "asymmetry": 0.02, "Vzz_axis": "along c", "contact_hyperfine_field_T": null}}}, "structure": {"cell": {"a": 4.133, "c": 6.995}, "sites": [["Rh", "4d", 0, 0.5, 0.25], ["Fe", "2a", 0, 0, 0], ["Sn", "2b", 0, 0, 0.5]], "relaxed_in": "r²SCAN", "starting_structure": "a calculated one from the Alexandria database"}, "ground_state": {"method": "r²SCAN", "program": "dft", "energy_above_hull_meV_per_atom": 0, "magnetic_order": "ferromagnetic"}, "notes_on_the_results": {"notes": ["At Sn the calculation gives a contact hyperfine field of +12.1 T, counted as positive along the crystal's net spin moment.", "By Löwdin's projections, Sn's valence shell holds 1.34 s and 2.96 p electrons, of which the p orbital along the axis of Vzz holds 1.00 electrons, and the two across it 0.98 each on average. These counts move charge from anions to cations, so they compare only between sites with like neighbours, and to about 0.03 electron. In our tests an imbalance of under 0.2 electron followed the gradient poorly. In a few test crystals an s electron was worth about +3.6 mm/s of shift, and a p electron −0.4.", "The remaining notes are on the crystal's structure and ground state.", "The crystal's relaxation began in space group Pmmn with 8 atoms in the primitive cell, and ended within 0.03 Å of the higher symmetry of space group I4/mmm.", "Learned potentials relaxed some other structures of this formula and put them higher, and DFT didn't calculate them, so one may still be lower."]}, "run_times": {"this_property": ["r²SCAN single point with electric field gradients, 2 runs (16 atoms, spin-polarised): 74 s (360 k-points) and 1.9 min (784 k-points) on 16 vCPUs (Intel Xeon).", "r²SCAN single point (16 atoms, 360 k-points, spin-polarised): 2.1 min on 16 vCPUs (Intel Xeon).", "Together these used 85 vCPU-minutes."]}}